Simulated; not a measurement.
{"formula": "Ti5Sn2Sb", "space_group": "Pbam", "property": "magnetic ground state among collinear orders", "method": {"name": "r²SCAN", "program": "dft", "known_error": "On metals with no moment on V to Ni or in an f shell in our tests, it told rightly whether a magnet has a net moment or is an antiferromagnet in 4 of 7, gave moments to 7 of 18 that have no magnetic order, and made weak magnets' moments several times too large. Its competing phases and elements may have used any of our builds. Put on one zero, their energies agreed within 0.13 meV per atom in nine of ten, but about one magnetic run in fifty ended in another state."}, "notes": ["The moments are spins alone, and a site's is that within a sphere whose radius is about 0.4 of its atom's shortest bond.", "A label such as Ti1 counts that element's sites, in the structure's order.", "The values with spin–orbit coupling rest on a further run, with no atom moved and the spins started along c. All the others leave it out.", "The polarisation is averaged over about 0.1 eV.", "r²SCAN can give a metal moments that are too large, or that the real one lacks, and can choose the wrong order."], "caution": "Some of these results are doubtful; see the notes after them.", "structure": {"cell": {"a": 5.772, "b": 11.014, "c": 4.71}, "sites": [["Ti", "2a", 0, 0, 0], ["Ti", "4g", 0.1688, 0.2357, 0], ["Ti", "4h", 0.1383, 0.6002, 0.5], ["Sn", "4h", 0.1168, 0.8527, 0.5], ["Sb", "2c", 0, 0.5, 0]], "relaxed_in": "r²SCAN", "starting_structure": "a calculated one from the Alexandria database"}, "values": {"magnetic_order": "ferromagnetic", "kind_of_order_is_decided_in_this_method": false, "net_moment_μB_per_formula_unit": 1.17, "magnetisation_T": 0.091, "site_moments_μB": {"Ti1": 0.76, "Ti2": -0.34, "Ti3": 0.42}, "spin_polarisation_at_fermi_level_percent": 17, "with_spin_orbit": {"sizes_of_spin_moments_μB": {"Ti": {"from": 0.33, "to": 0.76}}, "net_spin_moment_μB_per_formula_unit": 1.16}, "without_it_on_the_same_k_points": {"sizes_of_spin_moments_μB": {"Ti": {"from": 0.33, "to": 0.76}}, "net_spin_moment_μB_per_formula_unit": 1.16}, "list_of_orders": [{"order": "parallel spins", "energy_meV_per_magnetic_atom": 0}, {"order": "spins opposed in none of the Ti1–Ti2 pairs at 2.77 Å, all of the Ti2–Ti2 pairs at 2.90 Å, all of the Ti2–Ti3 pairs at 3.00 Å and all of the Ti1–Ti3 pairs at 3.33 Å", "energy_meV_per_magnetic_atom": 2.5}, {"order": "spins opposed in none of the Ti1–Ti2 pairs at 2.77 Å, all of the Ti2–Ti3 pairs at 3.00 Å and half of the Ti1–Ti3 pairs at 3.33 Å (0.3 to 0.8 μB on only 4/5 of the Ti)", "energy_meV_per_magnetic_atom": 3.1}]}, "ground_state": {"method": "r²SCAN", "program": "dft", "energy_above_hull_meV_per_atom": 90}, "notes_on_the_results": {"notes": ["By their coarse meshes of k-points, the list's energies can be several meV off.", "The magnetic order is undecided, since the lowest states are too close to rank with confidence. One of them has opposed spins and no net moment, and the values are for another. The opposed moments on Ti are too small to count in the order's name, and over 0.5 μB they would make it ferrimagnetic.", "This is the lowest state found from 76 collinear starts. The list's distances and energies, per magnetic atom, are from rougher runs with fewer k-points, on the structure relaxed from parallel spins. With the two compared states relaxed and with the full k-points, the best other state lies 1.7 meV per magnetic atom higher. The list leaves out further states, from +3.1 up. The atoms that count as magnetic here are 3/5 of the Ti."]}}